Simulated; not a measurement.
{"formula": "Ag2Mo2O7", "space_group": "P-1", "property": "point defect", "of": {"defect": "Ta on Mo's site", "site": ["Mo", "2i", 0.2408, 0.7295, 0.0433]}, "method": {"name": "HSE06 supercell at one k-point, with the atoms held where r²SCAN left them after a search in PBEsol, and corrected for its size", "program": "VASP 6.6.1, with our DFT code for the band gap and the permittivities, and pydefect 0.10.1 for the correction"}, "notes": ["Charges from +1 to −1 were calculated, in a supercell of 88 atoms whose images lie 10.0 Å apart. There, at one mean-value k-point, away from Γ, VASP relaxed eleven defect structures with PBEsol, and then, with r²SCAN, the best at each charge that the defect held. A relaxation stops, often at its first step in the second functional, once it is predicted to gain under 4 meV more in the first or 8 meV in the second, and that gain is counted. One that runs out of steps may have up to 50 meV left. The size correction (after Kumagai and Oba) uses a static permittivity of 10 to 24 by axis. Of two sites it is on the one that is lowest at a charge of −1, by 0.31 eV in PBEsol. Its other charges were started only there, and on another site its levels may differ.", "VASP then ran HSE06 on four of the defect's structures and on the perfect cell, with the atoms held. Those are the states that were stable in r²SCAN or might become so, with any other spin that lay lowest in PBEsol but that neither of the two could hold, and the hybrid hasn't tested any other charge. The valence-band top is the perfect cell's highest level, moved by r²SCAN's step from its k-point to the true top, and the gap of 3.1 eV is HSE06's by our DFT code.", "Where Ta has a partly filled d or f shell, its levels are less sure, since its structures and spins come from semilocal functionals, and a hybrid too can misplace such a shell.", "This Ta has no valence electron left to give once the defect's charge is −1, so at +1 the further holes are on the host's atoms. Only the nearest neighbours are listed, so longer bonds may be left out.", "The remaining notes are on the crystal's structure and ground state.", "r²SCAN puts Cu's and Ag's filled d levels too high, so such a compound's gap is typically 0.8 to 1.5 eV too narrow, and can close."], "caution": "Some of these results are doubtful; see the notes after them.", "structure": {"cell": {"a": 6.07, "b": 7.523, "c": 7.672, "alpha": 111.51, "beta": 92.5, "gamma": 113.14}, "sites": [["Ag", "2i", 0.2061, 0.2135, 0.2255], ["Ag", "2i", 0.2266, 0.7286, 0.5428], ["Mo", "2i", 0.2408, 0.7295, 0.0433], ["Mo", "2i", 0.3293, 0.3247, 0.7472], ["O", "2i", 0.075, 0.3789, 0.8928], ["O", "2i", 0.1388, 0.7502, 0.8383], ["O", "2i", 0.1669, 0.0537, 0.6667], ["O", "2i", 0.2501, 0.3902, 0.5647], ["O", "2i", 0.3571, 0.6409, 0.2682], ["O", "2i", 0.374, 0.9904, 0.2174], ["O", "2i", 0.4955, 0.3347, 0.0329]], "relaxed_in": "r²SCAN", "starting_structure": "a measured one from the Crystallography Open Database"}, "values": {"host_band_gap_eV": 3.08, "stable_charges": [1, 0, -1], "transition_levels": [{"charges": "+1/0", "above_valence_band_eV": 0.08, "below_conduction_band_eV": 3.0}, {"charges": "0/-1", "above_valence_band_eV": 0.62, "below_conduction_band_eV": 2.47}]}, "ground_state": {"method": "r²SCAN", "program": "our DFT code", "energy_above_hull_meV_per_atom": 0, "magnetic_order": "none"}, "notes_on_the_results": {"notes": ["As the Fermi level rises through the gap, the defect's charge goes from +1 to 0, then −1. (+1/0) lies 0.08 eV above the valence-band top and 3.00 eV below the conduction-band bottom. (0/−1) lies 0.62 eV above the valence-band top and 2.47 eV below the conduction-band bottom.", "Counting from the valence-band top, the study from r²SCAN's energies, in the same gap, has (0/−1) at 0.97 eV.", "At a charge of −1, it has 6 O at 1.84 to 2.24 Å, where Mo had 6 O at 1.74 to 2.24 Å. At a charge of 0, with one unpaired electron and 74% of the atoms' spin on two Ag and two O, it has 6 O at 1.86 to 2.21 Å, where Mo had 6 O at 1.74 to 2.24 Å. At a charge of +1, it has 6 O at 1.92 to 2.00 Å, where Mo had 4 O at 1.74 to 1.93 Å, and lies 0.4 Å off the site, and one O atom has moved 0.9 Å off its site.", "At a charge of +1, HSE06 leaves a force of 0.9 eV/Å, net of any in the perfect cell, on an atom, so that state might gain up to some tenths of an eV by relaxing.", "The level (+1/0) lies so near the valence-band top that the charge +1 may not be stable. In the study in r²SCAN, the last hole at a charge of +1 is bound hardly more deeply, if at all, than one that traps itself in the perfect crystal, which gains 0.35 eV with its self-interaction avoided. So it may belong or pass to the host, and that charge may not be stable. In such a compound of Mo, HSE06's gap may be too wide as well as too narrow, and the levels' depths err with it.", "Another form of this crystal is 2 meV per atom lower, so this one may be unstable to a distortion that this supercell can't hold."], "on_the_method": {"known_error": "Only two deep acceptors' levels were checked, which were 0.06 and 0.13 eV deeper than measured."}}, "run_times": {"this_property": ["Our DFT code, r²SCAN single point (22 atoms, 36 k-points): 15 s on 4 vCPUs (AMD EPYC).", "Our DFT code, HSE06 single point with band energies (22 atoms, 36 k-points, bands at 2 k-points): 2.8 min on 16 vCPUs (AMD EPYC).", "Our DFT code, r²SCAN single point with band energies (22 atoms, 64 k-points, bands at 4 k-points): 10 s on 16 vCPUs (AMD EPYC).", "Our DFT code, r²SCAN DFPT Γ-point phonons, permittivity and Born charges with their ground state (22 atoms, 64 k-points, further k-points of its own for the field's response): 92 s on 16 vCPUs (AMD EPYC).", "pydefect, finite-size charge corrections, 20 runs: 2 to 4 s each on 4 vCPUs, summing to 60 s.", "Its runs, timed or not, include those on the perfect crystal, and the semilocal search for the defect's structures."]}}